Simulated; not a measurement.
{"title": "Diffusion of La through hexagonal VN, by V vacancies", "series": ["Guests in hexagonal VN, on the V site", "La in conducting nitrides, on a metal's site"], "method": "Plane-wave PAW DFT in our DFT code, in a neutral periodic cell of the ideal crystal, of fixed size, at 0 K, with no zero-point energy or spin–orbit coupling. The learned potential PET-OMat-S 1.0 proposed starting structures, and gives none of the values. r²SCAN relaxed them with quicker settings: a 2×2×2 k-mesh, a smearing of 0.2 eV, coarser grids, larger cores for a host's late metals, and plane waves that fade out around 390 eV. r²SCAN's energies are single points at those structures, on a 6×6×6 mesh (interpolated from a coarser one) with that cutoff at 510 eV and a search for lower electronic and magnetic states, and are extrapolated from a smearing of 0.1 eV to none. PBEsol, RPBE and optB86b-vdW gave single points on the coarse mesh, with spin only where r²SCAN has moments and with those structures stretched to each one's own lattice, and take r²SCAN's correction for the mesh.", "search": "The potential found 9 forms and tried 67 paths between them. r²SCAN then made 12 relaxations, screened the saddles that could matter by single points, and made 8 climbing-image elastic bands, from bent starts. No saddle's vibrations were calculated. The search allows one vacancy, within 4.8 Å of the guest, and at most one host atom on a wrong site, so it leaves out clusters of vacancies. This is diffusion through the perfect lattice, while in a real film grain boundaries are often much faster.", "definitions": "The migration barrier is the highest saddle of the lowest path found on which the guest can travel without end, over the defect's lowest form. The pair has to travel as a whole, so the vacancy must also get round the guest, or leave it and come back. A binding energy is positive where the two attract. The activation energies are the highest saddle over the lone guest on its site, with and without the cost of making the vacancy, and hold at low temperature while few guests are paired. But where a vacancy costs less than the binding energy, most guests on these sites are paired in equilibrium, so the one with equilibrium vacancies counts from the pair, and equals the migration barrier. Clusters aren't allowed for. A guest that prefers another sort of site has to pay that difference too. A removed host atom goes to a reservoir at either of two limits. Each is where the host meets that pure element (body-centred cubic V; N₂ gas) or, if that comes first, where the other element's vacancies cost nothing. Each method has its own limits, which are named as in r²SCAN. These are outer bounds, which ignore antisites, the host's other compounds and any that the guest would form. A relaxation volume is by how much the defect would swell the crystal at a fixed shape (which the bulk modulus also assumes), and directions are on the conventional cell's three axes.", "known_errors": "Against measurements, the main method's activation energies with equilibrium vacancies, taken at a pure element's chemical potential or midway between the two and not at these records' narrower limits, were 51% off on average (2.25 eV, and at worst 101% too high, for Mo in MoSi₂) for 10 cases in TiC, ZrC, NbC, NiAl, MoSi₂, TiSi₂, CoSi₂ and TiN, and 9 were too high. That misses our mark for the values. The other functionals erred alike. The cell's size and the search's limits explain a part. The rest, which wasn't tested, is probably that real samples are off stoichiometry, and diffuse by clusters of defects or along boundaries. So diffusion in a real film may be many decades faster. The barrier wasn't checked apart from the other terms. In tests, a final mesh 1.6 times as dense moved 9 barriers by 0.01 eV on average (0.4% of their size, and 0.03 eV at most), and 21 vacancies' formation energies by 0.03 eV on average (1.4% of their size, and 0.13 eV at most). Cells of twice the size moved 14 barriers by 0.09 eV on average (3.0% of their size, and 0.39 eV at most), and 12 vacancies' formation energies by 0.07 eV on average (2.3% of their size, and 0.29 eV at most). VASP in our DFT code's place moved 7 barriers by 0.01 eV on average (0.3% of their size, and 0.02 eV at most), and 4 vacancies' formation energies by 0.01 eV on average (0.3% of their size, and 0.02 eV at most). The search can miss a lower path or form. Of 53 routes that a test searched again, twice as hard and with other potentials, 4 ended with a saddle or a resting form over 0.1 eV lower, and 2 with one that much higher, by up to 23% of the barrier. Binding energies are less sure in proportion. The denser mesh moved 7 of them by 0.03 eV on average (9% of their size, and 0.06 eV at most), and the larger cells moved 10 by 0.04 eV (10%, and 0.14 eV at most).", "doubts": ["Some of these results are doubtful; see the notes after them."], "host": {"name": "hexagonal VN", "structure": "WC type", "space_group": "P-6m2 (187)", "r²SCAN lattice constants, Å": [2.728, 2.728, 2.633], "r²SCAN bulk modulus, GPa": 359, "supercell": "128 sites, at least 10.53 Å from their images", "formation energy, eV per atom": {"r²SCAN": -1.35, "PBEsol": -1.38, "RPBE": -0.97, "optB86b-vdW": -1.37}, "r²SCAN mean Bader charges, e": {"V": 1.49, "N": -1.49}, "r²SCAN chemical potentials, in eV from the pure elements'": {"V-rich": {"V": 0.0, "N": -2.71}, "N-rich": {"V": -2.71, "N": 0.0}}}, "values": {"migration barrier, eV": {"r²SCAN": 3.44, "PBEsol": 3.76, "RPBE": 3.38, "optB86b-vdW": 3.55}, "vacancy's formation energy, eV": {"against pure V": {"r²SCAN": 4.66, "PBEsol": 4.79, "RPBE": 4.03, "optB86b-vdW": 4.69}, "V-rich": {"r²SCAN": 4.66, "PBEsol": 4.79, "RPBE": 4.03, "optB86b-vdW": 4.69}, "N-rich": {"r²SCAN": 1.95, "PBEsol": 2.03, "RPBE": 2.08, "optB86b-vdW": 1.96}}, "activation energy with equilibrium vacancies, eV": {"V-rich": {"r²SCAN": 5.72, "PBEsol": 6.18, "RPBE": 5.2, "optB86b-vdW": 5.96}, "N-rich": {"r²SCAN": 3.44, "PBEsol": 3.76, "RPBE": 3.38, "optB86b-vdW": 3.55}}, "binding energy of the lowest pair, eV": {"r²SCAN": 2.38, "PBEsol": 2.37, "RPBE": 2.21, "optB86b-vdW": 2.28}, "activation energy at a fixed concentration of vacancies, eV": {"r²SCAN": 1.06, "PBEsol": 1.39, "RPBE": 1.17, "optB86b-vdW": 1.27}, "r²SCAN binding energy of a pair 4.72 Å apart, partly with the quicker settings, eV": 0.12, "the path's highest hop that moves the guest": {"in which": "the guest moves 1.12 Å", "its top over the lowest pair, eV": {"r²SCAN": 0.93, "PBEsol": 1.1, "RPBE": 0.98, "optB86b-vdW": 1.01}}, "directions": "That barrier is for travel within the (0 0 1) plane or any equivalent. A vacancy that goes further than 4.8 Å from the guest wasn't tried, and might open more directions at that barrier.", "migration barrier in all three dimensions (an upper bound), eV": {"r²SCAN": 3.95, "PBEsol": 4.02, "RPBE": 3.58, "optB86b-vdW": 3.9}, "agreement": "r²SCAN, PBEsol, RPBE and optB86b-vdW put the migration barrier from 3.38 to 3.76 eV, a spread of 11% of r²SCAN's value."}, "rates": {"about": "Each is log₁₀ of a rate in s⁻¹, as ν exp(−E/kT) with that functional's energy. ν is 6.2 THz, the frequency in a sine-shaped well of the limiting hop's r²SCAN height, length and mass. That leaves out the entropy and the number of equivalent hops, which can add two or more decades, and an error of 0.1 eV is 0.75 decades at 400 °C.", "one pair's passages over the highest saddle": {"100 °C": {"r²SCAN": -33.6, "PBEsol": -37.9, "RPBE": -32.8, "optB86b-vdW": -35.2}, "400 °C": {"r²SCAN": -12.9, "PBEsol": -15.3, "RPBE": -12.5, "optB86b-vdW": -13.8}, "800 °C": {"r²SCAN": -3.3, "PBEsol": -4.8, "RPBE": -3.1, "optB86b-vdW": -3.9}}}, "the lowest form, in r²SCAN": {"form": "The guest is on a site of V, 0.35 Å from its centre. Empty site: V (2.3 Å from the guest).", "guest's nearest atoms' distances, Å": {"N": [2.2, 2.2, 2.2, 2.41, 2.41, 2.41], "V": [2.85, 2.85, 2.85, 2.85, 2.85, 2.85]}, "guest's Bader charge, e": 1.52, "guest's Bader volume, Å³": 15.3, "guest's moment, μB": -0.03, "relaxation volume, Å³": 13.8, "atoms around the guest (x y z from it, Å)": "N 0.00 1.93 1.05; N -1.67 -0.97 1.05; N 1.67 -0.97 1.05; N 0.00 1.67 -1.74; N -1.45 -0.83 -1.74; N 1.45 -0.83 -1.74; V -1.39 2.47 -0.35; V -2.83 -0.03 -0.35; V 1.39 2.47 -0.35; V 2.83 -0.03 -0.35; V -1.44 -2.44 -0.35; V 1.44 -2.44 -0.35; V 0.00 0.00 -2.99; N -2.72 1.57 0.97; N 2.72 1.57 0.97; N 0.00 -3.14 0.97"}, "the highest saddle, in r²SCAN": {"on a hop in which": "an atom of V moves 2.59 Å", "that atom's nearest atoms' distances, Å": {"N": [1.87, 1.87, 2.12, 2.12], "V": [2.23]}, "guest's nearest atoms' distances, Å": {"N": [2.21, 2.21, 2.28, 2.28, 2.35, 2.35], "V": [2.73, 2.73, 2.74, 2.75]}, "guest's Bader charge, e": 1.51, "guest's Bader volume, Å³": 14.5, "guest's moment, μB": 0.01, "relaxation volume, Å³": 17.4, "atoms around the guest (x y z from it, Å)": "N -0.23 1.56 1.56; N -0.23 1.56 -1.56; N 1.37 -1.09 1.46; N 1.37 -1.09 -1.46; N -1.58 -1.00 1.43; N -1.58 -1.00 -1.43; V -0.16 -0.18 2.72; V -0.16 -0.18 -2.72; V 2.73 -0.23 0.00; V -1.57 2.26 0.00; V 1.27 -2.61 0.00; V -2.92 -0.18 0.00; V -1.52 -2.55 0.00; N 2.57 1.29 1.39; N 2.57 1.29 -1.39; V 2.30 2.51 0.00; N -2.89 1.41 -1.30; N -2.89 1.41 1.30"}, "path": {"about": "Energies here are r²SCAN's with the quicker settings, over form A, which is the lowest with the final ones. These hops can be repeated without end, and each round advances the guest by 2.36 Å along [1 2 0] on average.", "forms": {"A": {"energy, eV": 0.0, "form": "The guest is on a site of V, 0.35 Å from its centre. Empty site: V (2.3 Å from the guest)."}, "B": {"energy, eV": 0.84, "form": "The guest is on a site of V, 0.28 Å from its centre. Empty site: V (2.4 Å from the guest)."}, "C": {"energy, eV": 2.33, "form": "The guest is on a site of V, 0.02 Å from its centre. Empty site: V (4.7 Å from the guest)."}, "D": {"energy, eV": 0.95, "form": "The guest lies off the sites, 1.4 Å from the nearest. Empty sites: V (1.4 Å from the guest), V (1.4 Å from the guest)."}}, "hops": [{"from": "B", "to": "C", "in which": "an atom of V moves 2.59 Å", "top, eV": 3.57}, {"from": "C", "to": "B", "in which": "an atom of V moves 2.59 Å", "top, eV": 3.57}, {"from": "B", "to": "D", "in which": "the guest moves 1.12 Å", "top, eV": 1.05}, {"from": "D", "to": "B", "in which": "the guest moves 1.12 Å", "top, eV": 1.05}, {"from": "B", "to": "B", "in which": "an atom of V moves 2.85 Å", "top, eV": 3.13}]}, "notes_on_the_results": {"doubts": ["The final run for the highest saddle fell 0.15 eV into another electronic or magnetic state, and the atoms weren't relaxed again.", "The final run for another saddle fell 0.13 eV into another electronic or magnetic state, and the atoms weren't relaxed again."]}, "run_times": ["r²SCAN relaxation of the perfect supercell, in our DFT code (128 atoms): 50 s on 16 vCPUs (AMD EPYC).", "r²SCAN single points at the full cutoff, on the fine mesh with a search for lower electronic states, and on the coarse mesh, in our DFT code, 2 runs (127 to 128 atoms): 379 to 614 s each on 32 vCPUs (AMD EPYC).", "single points in PBEsol, RPBE, optB86b-vdW, in our DFT code, 2 runs (127 to 128 atoms): 97 to 128 s each on 8 vCPUs (AMD EPYC).", "relaxations of a reference crystal or molecule in each functional, in our DFT code, 8 runs (1 to 4 atoms): 8 to 32 s each on 8 vCPUs (AMD EPYC).", "a search for forms and paths with the learned potential PET-OMat-S 1.0, which only proposes structures (127 atoms): 908 s on 8 vCPUs (AMD EPYC).", "a stretch of the search for the lowest path, which is many r²SCAN relaxations and elastic bands, in our DFT code (127 atoms): 215 s on one H100.", "r²SCAN single points at the full cutoff, on the fine mesh with a search for lower electronic states, and on the coarse mesh, in our DFT code, 5 runs (127 to 128 atoms): 84 to 135 s each on one H100.", "single points in PBEsol, RPBE, optB86b-vdW, in our DFT code, 2 runs (127 to 128 atoms): 31 to 126 s each on one H100.", "a search for single sites' forms with the learned potential PET-OMat-S 1.0, which only proposes structures, 2 runs (127 to 128 atoms): 104 to 734 s each on 4 vCPUs (AMD EPYC).", "r²SCAN relaxations of one site, in our DFT code, 2 runs (127 to 128 atoms): 66 to 81 s each on 8 vCPUs (AMD EPYC, AMD EPYC 9755)."]}